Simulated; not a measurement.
{"series": "Core levels after adsorption of the hydrogen halides on amorphous Al₂O₃ with 7.2 F per nm²", "what_changes": "the halogen", "about": "These values are gathered from the members' own records, and the series may have further members that aren't given here. A pair of members is compared in the methods that have both. The methods disagree on it if two put it in opposite orders, each by more than any stated margin, and it's otherwise too close to tell if one is within that margin. Signs are counted likewise. A percentage is null where the mean size is within the margin. Agreement between methods doesn't show that they're right.", "quantities": [{"quantity": "shift of the named atom's line from the free molecule's, in eV", "methods_and_checks": ["Plane-wave PAW DFT in VASP 6.6.1, as the difference of total energies with and without a core hole, corrected on a surface for the hole's periodic images. Each functional takes the same structure, which r²SCAN+rVV10 in our DFT code relaxed, mostly from a learned potential's proposal. Each element's binding energies are tied to one measured line, so the functionals' agreement on their size shows little, and it's their changes between members that test them. The runs have a frozen core, and on our test molecules r²SCAN's 2p shifts of Al, Si, P and S were on average 6 to 7% larger than all-electron PySCF's, by up to 0.6 eV, and some metals' were off by as large a share or more. A small shift whose initial- and final-state parts nearly cancel can be off by a larger one. A member with unlike atoms of an element gives the sort that its note names. Unless the quantity names an element, that atom can be of another element from one member to the next, as the one that binds comes first. Outside metals each face has its own zero, its vacuum level, so a change of binding energy between faces includes that of their potentials, and spectra wouldn't show it as it stands. Members can differ in their site and coverage, and their own records have the known errors."], "members": [{"member": "HF", "note": "1s of F in HF, bonded to H, and to Al of the surface; counted from free HF's F bonded to H; its sort is unchecked against measurements", "r²SCAN": -0.09, "HSE06": -0.13, "PBEsol": -0.24}, {"member": "HCl", "note": "2p3/2 of Cl in HCl, bonded to H, and to Al of the surface; counted from free HCl's Cl bonded to H; its sort is unchecked against measurements", "r²SCAN": -0.29, "HSE06": -0.26, "PBEsol": -0.38}, {"member": "HBr", "note": "3d5/2 of Br in HBr, bonded to H, and to Al of the surface; counted from free HBr's Br bonded to H; its sort is unchecked against measurements", "r²SCAN": -0.3, "HSE06": -0.25, "PBEsol": -0.37}], "agreement": {"margin": 0.1, "all methods": {"on_each_member's_sign": {"agree": 2, "disagree": 0, "too_close_to_tell": 1}, "on_each_pair's_order": {"agree": 2, "disagree": 0, "too_close_to_tell": 1}}, "HSE06 against r²SCAN": {"on_each_member's_sign": {"agree": 2, "disagree": 0, "too_close_to_tell": 1}, "on_each_pair's_order": {"agree": 2, "disagree": 0, "too_close_to_tell": 1}, "mean_difference": 0.0133, "mean_absolute_difference_as_percent_of_the_mean_size": 17.6, "mean_absolute_difference_in_changes_between_members_as_percent_of_their_mean_size": 42.9}, "PBEsol against r²SCAN": {"on_each_member's_sign": {"agree": 2, "disagree": 0, "too_close_to_tell": 1}, "on_each_pair's_order": {"agree": 2, "disagree": 0, "too_close_to_tell": 1}, "mean_difference": -0.103, "mean_absolute_difference_as_percent_of_the_mean_size": 45.6, "mean_absolute_difference_in_changes_between_members_as_percent_of_their_mean_size": 38.1}}}, {"quantity": "shift from the substrate's own line, of a surface atom that the species has changed, in eV", "methods_and_checks": ["Plane-wave PAW DFT in VASP 6.6.1, as the difference of total energies with and without a core hole, corrected on a surface for the hole's periodic images. Each functional takes the same structure, which r²SCAN+rVV10 in our DFT code relaxed, mostly from a learned potential's proposal. Each element's binding energies are tied to one measured line, so the functionals' agreement on their size shows little, and it's their changes between members that test them. The runs have a frozen core, and on our test molecules r²SCAN's 2p shifts of Al, Si, P and S were on average 6 to 7% larger than all-electron PySCF's, by up to 0.6 eV, and some metals' were off by as large a share or more. A small shift whose initial- and final-state parts nearly cancel can be off by a larger one. A member with unlike atoms of an element gives the sort that its note names. Unless the quantity names an element, that atom can be of another element from one member to the next, as the one that binds comes first. Outside metals each face has its own zero, its vacuum level, so a change of binding energy between faces includes that of their potentials, and spectra wouldn't show it as it stands. Members can differ in their site and coverage, and their own records have the known errors."], "members": [{"member": "HF", "note": "2p3/2 of surface Al bonded to F and 4 O, and to F of the species; its sort is unchecked against measurements", "r²SCAN": 0.95, "HSE06": 0.94, "PBEsol": 0.87}, {"member": "HCl", "note": "2p3/2 of surface Al bonded to F and 4 O, and to Cl of the species; its sort is unchecked against measurements", "r²SCAN": 0.75, "HSE06": 0.74, "PBEsol": 0.67}, {"member": "HBr", "note": "2p3/2 of surface Al bonded to F and 4 O, and to Br of the species; its sort is unchecked against measurements", "r²SCAN": 0.66, "HSE06": 0.65, "PBEsol": 0.58}], "agreement": {"margin": 0.1, "all methods": {"on_each_member's_sign": {"agree": 3, "disagree": 0}, "on_each_pair's_order": {"agree": 2, "disagree": 0, "too_close_to_tell": 1}}, "HSE06 against r²SCAN": {"on_each_member's_sign": {"agree": 3, "disagree": 0}, "on_each_pair's_order": {"agree": 2, "disagree": 0, "too_close_to_tell": 1}, "mean_difference": -0.01, "mean_absolute_difference_as_percent_of_the_mean_size": 1.3, "mean_absolute_difference_in_changes_between_members_as_percent_of_their_mean_size": 0.0}, "PBEsol against r²SCAN": {"on_each_member's_sign": {"agree": 3, "disagree": 0}, "on_each_pair's_order": {"agree": 2, "disagree": 0, "too_close_to_tell": 1}, "mean_difference": -0.08, "mean_absolute_difference_as_percent_of_the_mean_size": 10.2, "mean_absolute_difference_in_changes_between_members_as_percent_of_their_mean_size": 0.0}}}]}